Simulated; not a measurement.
{"formula": "CaV3O8", "space_group": "C2/m", "property": "refractive index and optical absorption", "method": {"name": "r²SCAN+U by independent particles, moved to HSE06's gap, without excitons, local fields, phonons or spin–orbit coupling", "program": "dft", "known_error": "We have no test on magnets, and in our tests on 54 other crystals with direct gaps over 1.2 eV, it missed the refractive index measured below the gap by 3% on average."}, "notes": ["HSE06 can hold up moments and open a false gap in a compound that is really a metal, as many with one d electron or a mixed valence are.", "The onsets share the error of HSE06's gap. In our tests on seven magnetic oxides of Ti or V, HSE06's gap was 0.9 to 2.2 eV wider than the measured one.", "Coordinates of k are in the reciprocal axes of the conventional cell.", "The remaining notes are on the crystal's structure and ground state.", "r²SCAN+U can choose the wrong magnetic order, or give one to a crystal that really has none.", "A U can give moments to a compound with one d electron that really has none, as it does the metal SrVO₃, and VO₂, whose ions really pair."], "caution": "Some of these results are doubtful; see the notes after them.", "structure": {"cell": {"a": 8.386, "b": 5.614, "c": 6.781, "beta": 90.92}, "sites": [["Ca", "2a", 0, 0, 0], ["V", "2c", 0, 0, 0.5], ["V", "4i", 0.363, 0, 0.726], ["O", "4i", 0.2173, 0, 0.5434], ["O", "4i", 0.2795, 0, 0.9426], ["O", "8j", 0.0237, 0.2402, 0.2903]], "relaxed_in": "r²SCAN+U (U = 1 eV on V)", "starting_structure": "a calculated one from the Open Quantum Materials Database"}, "values": {"refractive_index_at_long_wavelengths": 2.09, "electronic_permittivity": 4.37, "refractive_index_at_589_nm": 2.17, "refractive_index_at_589_nm_by_polarisation": {"at 5° from c": 2.13, "along b": 2.16, "nearly perpendicular to the bc plane": 2.22}, "birefringence_at_long_wavelengths": 0.067, "birefringence_at_589_nm": 0.091, "abbe_number": null, "onset_of_direct_absorption_at_1_per_μm_eV": 3.12, "onset_above_band_gap_eV": 0.71, "onset_of_direct_absorption_at_10_per_μm_eV": 4.27, "direct_absorption_at_589_nm_per_μm": 0, "efficiency_of_an_ideal_solar_cell_0.5_μm_thick_by_direct_absorption_percent": 2.9}, "ground_state": {"method": "r²SCAN+U", "program": "dft", "energy_above_hull_meV_per_atom": 16, "magnetic_order": "ferromagnetic", "kind_of_order_is_decided_in_this_method": false}, "notes_on_the_results": {"notes": ["Every transition is moved up by 1.53 eV, which makes the least direct gap 2.63 eV, as in HSE06. The band gap in HSE06 is 2.42 eV, and without phonons nothing is absorbed between the two.", "The transition across r²SCAN+U's least direct gap, at the zone-boundary point k = (0, 0, 0.5), is forbidden or nearly so: its Kane energy 2|p|²/m is under 0.01 eV. The first transition at that point whose mean Kane energy is 1 eV or more lies 1.87 eV higher.", "Direct absorption that is under 1 per μm, but can still matter in a thick piece, begins at the least direct gap of 2.63 eV.", "Some polarisation reaches 1 per μm at 2.78 eV, but from 3.28 to 3.75 eV none does, and only at 4.12 eV do they all.", "Up to 10 eV, the mean ε₂, smoothed, has peaks of 6.4 at 6.2 eV, 4.8 at 7.9 eV and 5.0 at 9.0 eV.", "The mean index rises by 0.0665 from 656 to 486 nm, for an Abbe number of 17.6, which doesn't count, since the crystal absorbs at or near those wavelengths.", "Sunlight (AM1.5G) offers 7.3 mA/cm² above the band gap of 2.42 eV, of which a film 500 nm thick on a mirror, with no reflection at its front, absorbs 1.5. With only the radiative loss of a perfect absorber with that gap, a film's efficiency would be 2.9%. That is as uncertain as the absorption near the edge.", "The shift exceeds the gap that it corrects, so the strength of the absorption near the edge is uncertain. Where that absorption is strong, the index is uncertain too, even at long wavelengths. In a magnet one shift for all transitions is crude, and those within an ion's own shell, which colour many such crystals, are missing.", "A weaker band lies below the main absorption, and the onset at 1 per μm may be either's.", "The remaining notes are on the crystal's structure and ground state.", "Learned potentials relaxed some other structures of this formula and put them higher, and DFT didn't calculate them, so one may still be lower.", "The magnetic order is undecided, since the lowest states are too close to rank with confidence.", "The gap depends on the order: in r²SCAN+U and on the same k-points, another state, with opposed spins and no net moment, has a gap that is 0.21 eV wider."]}, "run_times": {"this_property": ["HSE06 single point with band energies (12 atoms, 48 k-points, bands at 3 k-points, spin-polarised): 95 s on 16 vCPUs (Intel Xeon).", "r²SCAN+U single point with independent-particle optics, 2 runs (12 atoms, 240 k-points, spin-polarised): 31 s (1 k-point for the optics, 36 empty bands) and 99 s (56 empty bands) on 16 vCPUs.", "Together these used 60 vCPU-minutes."]}}